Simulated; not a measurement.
{"film": "amorphous In–Ga–Zn oxide (In:Ga:Zn = 10:1:1)", "defect": "a doubly ionised oxygen vacancy", "series": "Oxygen vacancies in whole cells of amorphous In–Ga–Zn oxides, from film to film", "method": "Plane-wave PAW DFT in our DFT code, at the one k-point (¼, ¼, ¼) and at the film's own fixed lattice. r²SCAN found the structures, with the middle of a smooth cutoff at 330 eV in the searches and then at 540 eV. HSE06, DD-PBE0 and HISS are single points at those structures, at 510 eV. DD-PBE0 has 1/ε∞ = 0.25 of exact exchange, by the film's calculated ε∞, and HISS is a double range-separated hybrid. An even number of electrons was relaxed without spin, and then tested for a lower magnetic state in r²SCAN, but not in the hybrids. \"HSE06, relaxed\" has each structure converged again in HSE06. The search alone was at the k-point (½, ½, ½). A site is named by the metals about its O in the perfect film. A vacancy's site is the O's place that is left over when all O are matched to those by the least movement. The vacancy was relaxed at every O, and again with each near O halfway into it. Further starts came from a learned potential, which relaxed nine hard shakes at every O, and annealed the 16 lowest sites for 16 ps at up to 900 K. The neutral vacancy was relaxed at every O and about the lowest ionised forms, with metals drawn together, but had no anneal of its own, which may raise the level. A neutral form counts only if it keeps its electrons, though one that gives them to the conduction band may lie lower. A minimum or a hop wasn't kept if its atoms that move over 0.5 Å (16 or more, for a neutral form) form a chain across the cell, and so join their own images. A glass can relax for good when it's disturbed. So at low or limiting minima the defect was undone and the film relaxed, and any gain of over 0.05 eV was added back there, and at each minimum that is nearer to that film than to the first. That test can miss a gain, so a low site may still owe some of its depth to one. It can also find a gain that a form hadn't taken, which puts that form too high. A vacancy's O was put back in its own place and in other holes, 24 of them for the lowest sites. A minimum's chain across the cell was counted from the first film. But once the search had ended, up to two refused minima of charge +2 were tested further, if they lay over 0.05 eV under the lowest and had no chain as counted from a film that had relaxed for good. Each was kept if it stayed that low after more tests for a gain, and also after allowing for its change against plain vacancies in a cell four times as large. A gain that those tests found was also added back at any kept minimum that is nearer to its film than to every earlier one. The table's energies are r²SCAN single points at 540 eV on the search's structures. An O's lowest minimum may also be one that the search for hops came upon, and the low sites were searched hardest. The cell's lowest were relaxed again at 540 eV. A linear fit of ours, of the hybrids' energies to interatomic distances, then picked any further minima of charge +2 that a hybrid might put under the lowest, and up to three of those were converged too. One was passed over if it lay in another relaxed film, or if its own or a neighbour's undoing showed a gain in r²SCAN, or by that fit one of over half its depth in a hybrid. No value is the fit's. A formation energy has the Fermi level at the same method's conduction edge, with the atoms at rest, counts O from ½O₂ and H from ½H₂, and has Kumagai and Oba's correction for a charge's images, as the mean over the cell's converged structures at that charge. The level is the Fermi level at which the lowest forms that were found at the two charges tie, wherever they lie in the cell. It's counted from that edge, so one in the gap is negative. Lengths, charges and harmonic wavenumbers are r²SCAN's. In, Ga and Zn count as bonded to O within 2.65, 2.35 and 2.5 Å, and to H within 2.45, 2.2 and 2.25. A bond to O is broken or made if it passes that by 0.15 Å on both sides.", "film's_making": "The film is modelled by 7 cubic, periodic and stoichiometric cells of 177 atoms, with no surface and no hydrogen of their own. A learned potential cooled each from a melt, at 30 K/ps from 1,900 to 700 K, at no pressure. Most compositions were cooled more slowly, but those like this one then tend to crystallise. 1 more of this film's cells was dropped for beginning to crystallise. r²SCAN relaxed the cells to zero pressure, though a cube keeps a shear stress of about 1 GPa, and aged them: it put a vacancy (neutral, and +2) or a proton at each O, or a hydride beside each metal atom, relaxed, undid that and relaxed again, and kept any form that was over 0.04 eV lower with no O–O or metal–metal bond. A wider search can still find lower ones. A sputtered or ALD film isn't made so, and its structure may differ.", "known_errors": "In six cells of different compositions, r²SCAN's search for the ionised vacancy went on with more starts at every O, about 65% more hops and a longer anneal at 1,000 K, which lowered the lowest site in two, by 0.05 and 0.15 eV (2 and 10% of the long-range barrier). None of those cells was of lowered density. A minimum that is nearer to several relaxed films than to the first takes the greatest of their gains, which may be too much. At the search's own sites every method takes r²SCAN's gain, which the lowest has in about a third of the cells. Some of a site's depth in a hybrid may be a gain of the film's that r²SCAN lacks. The remaining tests were of defects at single sites in such films. Forms in five compositions were relaxed again in cells eight times as large, in r²SCAN at the lower cutoff and with no new search. Some bare vacancies then gave their electrons to the band, and fell by 0.4 to 1.5 eV (30% of r²SCAN's gap or more), so the small cell can hold forms that a film wouldn't. They were all three neutral ones whose filled level lay within 0.3 eV of the conduction edge, three of 13 from there to 0.7, and seven of nine at +1 within 0.6, but none of 13 deeper forms. With electrons kept at the defect, 39 levels moved by 0.05 eV (root mean square; 4% of that gap), and 81 formation energies by 0.06, but 20 others, in which more than five atoms move over 0.5 Å, by 0.18 (15%). At the same structures, 16 r²SCAN levels differed in VASP by 0.04 eV, and 40 formation energies by 0.07 (root mean squares; 3 and 5% of the gap). From each method's conduction edge, 29 levels lay on average 0.57 eV higher in r²SCAN than in the RPA with G₀W₀'s edge, and 0.40 higher in HSE06 (19 and 14% of G₀W₀'s gap). DD-PBE0's and HISS's differed from the RPA's by 2 and 5% of it (root mean squares), though their gaps are 17% wider.", "lab_check": "We found no measured thermodynamic level or formation energy of this defect in an amorphous film, so those and their trends with composition are unchecked. In crystalline ZnO, each method makes the vacancy deep, with no stable +1 charge, as is observed. Its filled level's depth there was 32% (1.0 eV) less than its absorption peak's energy in HSE06, which misses our bar of 0.8 eV, and 9 to 11% less in DD-PBE0 and HISS. With no bar set, 53 neutral vacancies' filled levels in amorphous InGaZnO₄ were compared with the mean optical depths of states in two sorts of transistor, which were put down to vacancies only by comparison with DFT. On average HSE06's were 17 and 31% too shallow, DD-PBE0's 36 and 13% too deep, and HISS's within 15%. HSE06's gap of amorphous InGaZnO₄ is 21% under measured ones, and DD-PBE0's and HISS's are 8 to 9% over.", "cell": {"name": "cell 3", "atoms": "In60 Ga6 Zn6 O105", "side_Å": 13.24, "film's_density_g/cm³": 6.57, "defects_per_cm³": "4e+20"}, "table_in_r²SCAN": {"columns": "the O that was taken out and its metals; after a plain relaxation, the O whose place is vacant, the furthest move of an atom in Å and the energy; and the energy of the lowest minimum that was found with the first O's place vacant. Energies are in eV, over the table's lowest.", "rows": ["72 In3Ga 72 0.8 1.96 1.96", "73 In3Zn 73 1.0 1.50 0.83", "74 In3 74 1.0 1.64 1.64", "75 In2Ga 75 1.1 1.70 1.64", "76 In3 76 0.8 1.35 1.20", "77 In2Ga 102 2.0 0.54 none", "78 In3 78 1.4 1.38 1.24", "79 In3Zn 79 1.5 2.52 2.52", "80 In2Ga2 80 0.8 1.16 0.66", "81 In4 81 1.1 0.73 0.65", "82 In3Zn 82 0.7 0.85 0.67", "83 In3Zn 83 0.5 1.86 1.86", "84 In4 84 0.9 2.25 2.25", "85 In4 85 1.0 1.14 1.14", "86 In2Ga 86 1.3 0.83 0.73", "87 In4 87 0.6 1.81 1.80", "88 In3Ga 88 1.1 1.81 1.80", "89 In3 89 1.2 1.04 0.54", "90 In4 90 0.7 1.53 1.50", "91 In4 91 1.3 0.93 0.74", "92 In3Ga 94 2.5 0.55 1.79", "93 In3Ga 93 0.7 1.48 1.43", "94 In3Ga 94 0.6 0.54 0.54", "95 In4 95 1.4 2.11 2.11", "96 In3Ga 96 0.6 1.76 1.76", "97 In4 97 1.1 1.64 1.64", "98 In3Zn 98 0.5 2.12 2.02", "99 In4 99 0.6 1.98 1.95", "100 In4 100 0.6 1.88 1.88", "101 In3 101 0.9 1.46 0.00", "102 In2GaZn 102 0.8 0.54 0.48", "103 In2Ga2 103 1.1 0.77 0.48", "104 In3Ga 104 1.4 1.74 1.74", "105 In4 144 1.6 1.01 0.94", "106 In4 106 1.5 1.86 1.86", "107 In3Ga 107 1.1 1.06 0.76", "108 In3 108 0.6 3.23 3.23", "109 In4 109 0.6 2.25 2.25", "110 In2Zn2 110 0.9 1.72 1.72", "111 In3Zn 111 0.5 1.94 1.91", "112 In3Zn 112 1.0 2.07 2.07", "113 In2Ga 113 1.2 0.68 0.42", "114 In3 144 2.1 0.91 none", "115 In3 156 2.8 1.02 none", "116 In3Ga 94 1.9 0.54 none", "117 In2Zn2 117 0.8 1.62 1.62", "118 In3 118 0.3 1.62 1.62", "119 In4 119 0.7 1.30 0.29", "120 In4 120 1.0 2.58 2.58", "121 In3Ga 80 1.8 1.16 1.47", "122 In3Ga 122 0.7 1.07 0.75", "123 In4 123 1.1 1.27 1.27", "124 In2Ga 124 0.9 1.36 1.03", "125 In3 125 0.7 2.80 2.80", "126 In3Zn 126 1.1 1.69 1.69", "127 In3Zn 127 1.4 1.86 1.78", "128 In3 128 0.4 1.53 1.45", "129 In4 129 1.2 1.33 1.33", "130 In3Ga 130 0.8 2.33 2.33", "131 In2GaZn 131 0.8 1.66 0.75", "132 In3Zn 132 1.1 1.44 1.44", "133 In4 133 0.8 2.57 2.57", "134 In3Ga 134 0.5 0.77 0.66", "135 In4 135 0.5 1.94 1.94", "136 In4 171 2.2 1.10 none", "137 In3Ga 137 1.0 1.08 0.64", "138 In4 138 0.8 1.75 0.68", "139 In4 161 2.5 0.28 none", "140 In3 140 1.2 1.34 0.90", "141 In3Zn 141 0.4 1.90 1.90", "142 In4 142 0.7 1.80 1.56", "143 In3 143 1.5 2.01 2.01", "144 In4 144 1.2 0.78 0.78", "145 In4 145 0.7 1.76 1.13", "146 In3 146 0.9 0.93 0.80", "147 In3 147 0.8 2.07 2.00", "148 In3 148 1.2 1.49 1.49", "149 In2Zn 149 1.3 1.88 1.88", "150 In3Zn 150 0.6 2.10 2.10", "151 In3Ga 151 0.9 2.64 2.64", "152 In3 152 0.7 1.50 1.29", "153 In3Zn 94 2.9 0.54 1.23", "154 In3Ga 134 2.5 0.77 1.27", "155 In4 155 0.4 2.28 2.02", "156 In3Zn 156 0.8 1.02 1.01", "157 In3Zn 157 0.8 1.25 1.23", "158 In3 158 0.6 2.15 1.65", "159 In3 159 1.4 1.85 1.65", "160 In3Zn 160 0.8 2.77 2.77", "161 In3Zn 161 1.3 0.28 0.28", "162 In4 162 0.7 2.34 2.34", "163 In4 163 0.7 1.81 1.81", "164 In2Zn 164 0.8 1.63 1.60", "165 In4 94 2.2 0.97 none", "166 In4 166 0.3 2.99 2.93", "167 In4 167 0.5 1.77 0.60", "168 InGa2 168 0.7 1.88 1.76", "169 In4 82 2.8 0.85 2.49", "170 In3Ga 170 1.2 1.24 1.24", "171 In4 171 0.4 1.07 1.00", "172 In3Zn 172 0.4 2.47 2.29", "173 In3 173 1.2 1.47 1.47", "174 In4 146 3.1 0.93 2.56", "175 In3Ga 175 0.7 1.74 1.74", "176 In2Zn 176 1.1 1.34 1.34"], "after_a_plain_relaxation": {"mean_eV": 1.53, "standard_deviation_eV": 0.62, "mean_by_metals_eV": {"In2Ga": "1.02 at 5 sites", "In3Ga": "1.35 at 18 sites", "In4": "1.61 at 34 sites", "In2Zn": "1.62 at 3 sites", "In3": "1.64 at 20 sites", "In3Zn": "1.68 at 18 sites"}}}, "cell's_gap_eV": {"r²SCAN": 0.88, "HSE06": 1.93, "DD-PBE0": 2.62, "HISS": 2.84, "HSE06, relaxed": 2.02}, "lowest_at_charge_+2": [{"site": "O 101 (In3)", "its_metals_in_the_perfect_film_(and_how_many_O_each_has)": "In at 2.07 Å (6 O), In at 2.07 Å (7 O), In at 2.13 Å (6 O)", "film's_change": {"furthest_move": "O by 1.68 Å", "move_over_0.5_Å": "18 O, 2 In and 2 Zn", "bonds_broken": "8 In–O, 3 Ga–O and 4 Zn–O", "bonds_made": "14 In–O, 1 Ga–O and 3 Zn–O"}, "atoms_within_3.5_Å_xyz": "O 0.35 -1.41 0.47; In -1.11 -0.38 1.62; O 1.73 1.44 -0.30; In -0.39 2.33 -0.35; In 2.32 -0.54 0.15; O -2.21 1.01 0.42; O -0.09 1.42 -2.41; O -0.10 1.21 2.57; In 0.34 -2.90 -1.12; O -2.57 -1.93 0.58; O -0.94 -1.94 -2.53; Zn -0.79 -0.13 -3.29; Zn 1.83 1.89 -2.19", "formation_energy_eV": {"r²SCAN": 0.65, "HSE06": 0.76, "DD-PBE0": 1.36, "HISS": 1.68, "HSE06, relaxed": 0.9}, "notes": ["Here or in a minimum beside it the film itself has relaxed for good, for which 0.43 eV, from the search, was added to every method's energy."]}, {"site": "O 161 (In3Zn)", "its_metals_in_the_perfect_film_(and_how_many_O_each_has)": "Zn at 1.98 Å (5 O), In at 2.13 Å (6 O), In at 2.15 Å (6 O), In at 2.22 Å (7 O)", "film's_change": {"furthest_move": "O by 1.28 Å", "move_over_0.5_Å": "2 O", "bonds_broken": "2 In–O", "bonds_made": "2 In–O"}, "atoms_within_3.5_Å_xyz": "O -0.08 1.30 -0.76; Zn 1.78 0.76 -0.82; In -1.51 1.19 1.12; O -0.08 -1.84 -1.33; In 0.80 -2.09 0.53; In -1.28 -0.11 -1.92; O -2.51 -0.21 -0.11; O 2.61 -1.01 -0.16; O 1.51 -0.99 2.20; O 0.20 2.17 2.01; O -1.21 -0.12 2.76; Ga -0.58 3.21 -1.05", "formation_energy_eV": {"r²SCAN": 0.94, "HSE06": 0.9, "DD-PBE0": 1.52, "HISS": 1.82, "HSE06, relaxed": 1.01}}], "lowest_at_charge_0,_from_225_starts": [{"site": "O 153 (In3Zn)", "trapped_electrons": {"of_the_highest_filled_level": "In with 3 O has 20% (and gains 0.70 e), In with 5 O has 10% (and gains 0.34 e)", "closest_of_those_metals": "In–In at 2.81 Å, against 3.50 in the perfect film"}, "film's_change": {"furthest_move": "In by 0.62 Å", "move_over_0.5_Å": "1 In, 1 Zn and 1 O", "bonds_broken": "1 In–O", "bonds_made": "1 In–O and 1 Zn–O"}, "atoms_within_3.5_Å_xyz": "In -0.74 -0.21 1.24; In -1.35 0.89 -1.28; Zn -0.84 -1.99 -1.36; O 0.69 1.81 -1.74; In 2.18 1.48 -0.34; O -0.45 -0.59 -2.57; O 0.12 -2.07 1.72; O 2.48 -0.37 -1.37; O 0.49 0.55 2.84; O -2.15 2.36 0.22; O -2.69 -0.18 1.89; O 0.69 -3.17 -1.22; In 2.55 -2.29 -0.55; O 1.40 2.99 1.10", "formation_energy_eV": {"r²SCAN": 2.58, "HSE06": 2.28, "DD-PBE0": 2.29, "HISS": 2.58, "HSE06, relaxed": 2.28}}, {"site": "O 152 (In3)", "trapped_electrons": {"of_the_highest_filled_level": "In with 3 O has 25% (and gains 0.74 e), In with 4 O has 8% (and gains 0.23 e)", "closest_of_those_metals": "In–In at 3.04 Å, against 3.41 in the perfect film"}, "film's_change": {"furthest_move": "In by 0.43 Å"}, "atoms_within_3.5_Å_xyz": "In 1.21 0.63 0.84; In 0.59 -1.87 -0.77; In -0.63 0.95 -2.19; O -2.21 1.19 -0.76; O -1.50 -2.14 -0.25; O 0.49 -0.77 -2.57; O 0.44 0.04 2.90; O 2.92 -0.44 0.08; In -3.00 -0.77 -0.65; O 0.79 2.48 -1.83; In -1.55 -0.71 2.81; O -3.10 -0.05 1.60; O 2.20 2.41 1.24", "formation_energy_eV": {"r²SCAN": 2.86, "HSE06": 2.71, "DD-PBE0": 2.73, "HISS": 3.22, "HSE06, relaxed": 2.71}}], "level_(+2/0)_from_the_conduction_edge_eV": {"r²SCAN": 0.96, "HSE06": 0.76, "DD-PBE0": 0.47, "HISS": 0.45, "HSE06, relaxed": 0.69}, "methods_agree_on_its_sign": true, "notes": ["The defect was undone at 72 minima of charge +2, and gains of up to 0.43 eV were added back at 57 of all 581."], "run_times": ["rough r²SCAN relaxations of a search, in our DFT code, 125 runs (176 atoms): 133 to 3,008 s each on 4 vCPUs (AMD EPYC, Intel Xeon).", "relaxations with a learned potential, and not DFT, 2 runs (176 atoms): 75 to 78 s each on one shared H100.", "anneals by molecular dynamics, and relaxations with a learned potential, and not DFT, 2 runs (176 atoms): 260 to 334 s each on one shared H100.", "r²SCAN single points at the search's sites, with the search for lower states, in our DFT code, 7 runs (176 atoms): 47 to 114 s each on one H100.", "r²SCAN relaxation and single point, in our DFT code, 7 runs (176 to 177 atoms): 276 to 874 s each on 8 vCPUs (AMD EPYC, Intel Xeon).", "single points in HSE06, DD-PBE0, HISS, with the search for lower states, in our DFT code, 21 runs (176 atoms): 40 to 73 s each on one H100.", "HSE06 relaxation and single point, in our DFT code, 6 runs (176 atoms): 24 to 37 s each on one H100.", "single points in HSE06, DD-PBE0, HISS, with the search for lower states, in our DFT code (177 atoms): 40 s on one H200.", "HSE06 relaxation and single point, in our DFT code (177 atoms): 21 s on one H200.", "rough r²SCAN relaxations of a search, in our DFT code (177 atoms): 65 s on 8 vCPUs (AMD EPYC).", "single points in r²SCAN, HSE06, DD-PBE0, HISS, with the search for lower states, in our DFT code (177 atoms): 129 s on one H200.", "single points in HSE06, with the search for lower states, in our DFT code (177 atoms): 39 s on one H200.", "the whole cell's rough r²SCAN force constants, by finite differences, in our DFT code, 19 runs (176 atoms): 148 to 216 s each on one H100.", "r²SCAN saddle search and single point, in our DFT code, 15 runs (176 atoms): 225 to 950 s each on 8 vCPUs (AMD EPYC, Intel Xeon).", "HSE06 saddle search and single point, in our DFT code, 14 runs (176 atoms): 31 to 48 s each on one H100.", "the molecule O₂ in each method, in our DFT code (2 atoms): 82 s on one H200."]}